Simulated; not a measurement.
{"material": "amorphous BaCaO₂ on GaN", "family": "amorphous insulators on GaN and silicon carbide", "design": {"channel": "GaN", "host": "Ca", "guest": "Ba", "share": 0.5, "nitrogen": 0}, "what": "one cell of amorphous BaCaO₂", "formula": "Ba25Ca25O50", "method": "Quenched from the melt with the learned potential PET-MAD, which also gave the vibrations, and relaxed with its cell in r²SCAN (our DFT code). The gap with vibrations is from one snapshot, so its difference from the gap at rest is noisy. A gap is at Γ. It passes over one filled level for every 20 anions, and up to as many empty ones that are spread over fewer than ten atoms. Our DFT code is version 0.2.0, and VASP is version 6.6.1, in our patched build r10. PET-MAD gives forces in two ways, as the gradient of its energy and by a quicker direct prediction, which needn't agree with it. This cell was quenched with the gradient, and the glasses in the method's own check against measurements with the direct forces. The optical permittivity is from r²SCAN in VASP.", "check_against_measurements": {"summary": "Barriers for holes were compared with 18 photoemission values from three groups, mostly of simple oxides on GaN. A change of insulator within one group's values was 0.63 eV off, against 1.03 eV for predicting no change, but among the metal oxides alone it was hardly better than predicting no change. Barriers for electrons failed the same check (1.6 eV off, no better than no change), and oxynitrides, the interface's own dipole and the other properties are unchecked.", "properties": {"barrier for holes": {"bar": "missed, with an error in a change of 0.63 eV, where 0.5 was allowed and predicting no change gives 1.03", "least_change_taken_as_resolved": "0.65 eV"}}, "failed": {"barrier for electrons": "an error in a change of 1.63 eV, against a bar of 0.50 and 1.60 for predicting no change"}}, "known_limit": "Against 12 measured cases on GaN and SiC, ten of this method's conduction edges were within about 0.8 eV, as often high as low. MgO's was about 3 eV too low, and that of an oxide of Al and Ti 1.5 eV too high. So a change in the barrier for electrons between insulators was no better than predicting none.", "caveats": ["By our own rule, a cell is partly crystallised if its cations' strongest Bragg peak is over half a perfect crystal's. Glassy ones have 0.15 to 0.4 of it, and some lie between.", "The hybrid's gaps of these glasses can miss those of real films by about 2 eV either way. Silica's is 9.9 eV against a measured 8.9 (Afanas'ev and Stesmans, 2000), and MgO's barriers on GaN are 2.3 eV for holes and 0.1 for electrons, against a measured 1.2 and 2.8 (Supardan and colleagues, 2019)."], "quench_ps": 13.8, "partly_crystallised": false, "density_g_cm3": 4.367, "optical_permittivity_zz": 3.596, "gap_ev": {"r2scan": 2.816, "hse06": 3.692, "dielectric_dependent_pbe0": 4.646, "dielectric_dependent_pbe0_with_vibrations": 4.613}, "cations": {"Ba": {"anions_around": 4.96, "median_bond_angstrom": 2.657}, "Ca": {"anions_around": 4.92, "median_bond_angstrom": 2.313}}, "largest_force_left_ev_angstrom": 0.058, "structure_from_learned_potential": {"lattice_angstrom": [[12.675, 0.0, 0.0], [0.0, 12.675, 0.0], [0.0, 0.0, 12.675]], "sites_fractional": [["O", 0.8387, 0.0058, 0.7968], ["Ba", 0.97, 0.8654, 0.917], ["Ba", 0.0979, 0.1515, 0.5418], ["Ba", 0.4641, 0.6299, 0.7537], ["Ca", 0.4833, 0.0733, 0.094], ["O", 0.0582, 0.2183, 0.7308], ["Ca", 0.1277, 0.8049, 0.1831], ["Ba", 0.8312, 0.1253, 0.4119], ["Ba", 0.5648, 0.5274, 0.392], ["Ca", 0.7258, 0.8389, 0.7865], ["O", 0.8408, 0.2301, 0.9837], ["O", 0.1743, 0.9249, 0.3042], ["Ba", 0.1452, 0.5797, 0.9551], ["Ca", 0.8714, 0.4172, 0.4121], ["Ca", 0.0639, 0.6127, 0.3586], ["O", 0.2751, 0.3474, 0.5958], ["O", 0.1208, 0.9956, 0.9051], ["O", 0.4779, 0.612, 0.2267], ["Ba", 0.6934, 0.3346, 0.6041], ["O", 0.9303, 0.117, 0.2344], ["Ba", 0.142, 0.116, 0.2575], ["Ba", 0.979, 0.6465, 0.6874], ["O", 0.2856, 0.8262, 0.0991], ["O", 0.4419, 0.9484, 0.4121], ["O", 0.9597, 0.9855, 0.4975], ["Ca", 0.2642, 0.3467, 0.4164], ["O", 0.94, 0.2741, 0.4918], ["Ca", 0.6861, 0.2776, 0.8832], ["O", 0.7084, 0.847, 0.9729], ["Ba", 0.5035, 0.8218, 0.5454], ["O", 0.0739, 0.3988, 0.0284], ["Ca", 0.4323, 0.3679, 0.6821], ["Ca", 0.252, 0.9823, 0.0212], ["O", 0.5696, 0.9058, 0.7257], ["Ca", 0.9352, 0.9364, 0.2588], ["O", 0.705, 0.3692, 0.3703], ["O", 0.2313, 0.027, 0.6442], ["Ba", 0.9216, 0.4317, 0.8998], ["Ca", 0.3724, 0.6739, 0.0955], ["Ca", 0.1214, 0.4638, 0.1951], ["O", 0.3941, 0.0232, 0.9302], ["Ca", 0.3497, 0.9239, 0.2551], ["Ba", 0.7609, 0.028, 0.0508], ["O", 0.5466, 0.2451, 0.7525], ["Ca", 0.3719, 0.2235, 0.2383], ["O", 0.2638, 0.171, 0.4055], ["Ba", 0.7115, 0.6188, 0.6086], ["O", 0.4756, 0.6547, 0.9562], ["O", 0.5233, 0.9227, 0.1766], ["Ba", 0.6868, 0.6229, 0.9604], ["O", 0.6613, 0.6727, 0.7851], ["O", 0.314, 0.0746, 0.1597], ["Ca", 0.1871, 0.1158, 0.8008], ["O", 0.6407, 0.7145, 0.4296], ["O", 0.848, 0.4833, 0.5778], ["O", 0.3424, 0.7363, 0.6274], ["O", 0.4332, 0.3619, 0.3464], ["O", 0.6286, 0.1317, 0.4958], ["O", 0.4286, 0.2972, 0.0666], ["Ba", 0.3842, 0.0958, 0.5341], ["O", 0.9609, 0.4843, 0.276], ["O", 0.8287, 0.7978, 0.646], ["O", 0.9276, 0.6258, 0.9448], ["Ca", 0.3531, 0.4804, 0.237], ["O", 0.5477, 0.1586, 0.2463], ["Ba", 0.8275, 0.8054, 0.4444], ["Ba", 0.2514, 0.5699, 0.5619], ["Ba", 0.9142, 0.6625, 0.1435], ["Ca", 0.4413, 0.1917, 0.8973], ["O", 0.298, 0.5058, 0.0677], ["Ba", 0.1303, 0.856, 0.4824], ["Ca", 0.1996, 0.363, 0.7605], ["O", 0.103, 0.6346, 0.1471], ["Ba", 0.6228, 0.7698, 0.2245], ["O", 0.9859, 0.7693, 0.3232], ["Ba", 0.6528, 0.0766, 0.6972], ["O", 0.5452, 0.482, 0.6024], ["O", 0.2738, 0.2478, 0.8744], ["Ba", 0.5117, 0.8642, 0.9279], ["Ca", 0.5897, 0.0092, 0.331], ["O", 0.221, 0.3167, 0.2174], ["Ba", 0.2488, 0.8678, 0.754], ["O", 0.0585, 0.4708, 0.7593], ["Ca", 0.9401, 0.9315, 0.6673], ["O", 0.7554, 0.9331, 0.3009], ["O", 0.3536, 0.4701, 0.8027], ["Ca", 0.5734, 0.259, 0.3855], ["O", 0.8148, 0.2879, 0.7524], ["Ca", 0.2467, 0.3234, 0.0359], ["O", 0.0885, 0.6609, 0.523], ["O", 0.0653, 0.8213, 0.7287], ["O", 0.6099, 0.1475, 0.9883], ["Ba", 0.9307, 0.2888, 0.1452], ["Ca", 0.9168, 0.1631, 0.8322], ["Ba", 0.6153, 0.3142, 0.1259], ["O", 0.2211, 0.5161, 0.3569], ["Ca", 0.4424, 0.4645, 0.9618], ["O", 0.6267, 0.4266, 0.9608], ["O", 0.9768, 0.8648, 0.1087], ["Ca", 0.9548, 0.3543, 0.6518]]}, "structure_after_r2scan": {"lattice_angstrom": [[12.021, -0.117, 0.265], [-0.117, 13.067, 0.072], [0.265, 0.072, 12.682]], "sites_fractional": [["O", 0.8174, 0.0047, 0.7833], ["Ba", 0.9519, 0.8677, 0.9308], ["Ba", 0.1189, 0.1696, 0.561], ["Ba", 0.4643, 0.6317, 0.76], ["Ca", 0.491, 0.1143, 0.0864], ["O", 0.0487, 0.2186, 0.7352], ["Ca", 0.1581, 0.7953, 0.2023], ["Ba", 0.8469, 0.1208, 0.4164], ["Ba", 0.5748, 0.5233, 0.3853], ["Ca", 0.711, 0.8314, 0.7806], ["O", 0.8092, 0.2258, 0.9991], ["O", 0.1961, 0.9292, 0.3111], ["Ba", 0.1564, 0.5624, 0.9437], ["Ca", 0.8749, 0.403, 0.4064], ["Ca", 0.0602, 0.6131, 0.3747], ["O", 0.2546, 0.346, 0.6002], ["O", 0.0298, 0.0619, 0.9368], ["O", 0.4702, 0.6333, 0.2262], ["Ba", 0.6835, 0.3185, 0.6038], ["O", 0.9609, 0.1082, 0.2398], ["Ba", 0.1617, 0.1207, 0.2953], ["Ba", 0.9667, 0.6629, 0.7191], ["O", 0.3153, 0.841, 0.0999], ["O", 0.4773, 0.9247, 0.3828], ["O", 0.972, 0.9859, 0.4975], ["Ca", 0.2723, 0.3517, 0.4192], ["O", 0.9508, 0.2696, 0.4938], ["Ca", 0.6576, 0.272, 0.892], ["O", 0.721, 0.8385, 0.9651], ["Ba", 0.512, 0.8094, 0.54], ["O", 0.0706, 0.4003, 0.0263], ["Ca", 0.4186, 0.3731, 0.6818], ["Ca", 0.2073, 0.9815, 0.0411], ["O", 0.5438, 0.8898, 0.7275], ["Ca", 0.9583, 0.9365, 0.2487], ["O", 0.7022, 0.3607, 0.3612], ["O", 0.2233, 0.0187, 0.638], ["Ba", 0.8926, 0.4328, 0.9125], ["Ca", 0.3603, 0.67, 0.0899], ["Ca", 0.1043, 0.4537, 0.195], ["O", 0.3128, 0.0096, 0.8932], ["Ca", 0.3692, 0.9433, 0.2367], ["Ba", 0.7377, 0.0154, 0.0405], ["O", 0.5251, 0.2516, 0.7526], ["Ca", 0.3834, 0.2521, 0.2212], ["O", 0.3396, 0.1888, 0.3991], ["Ba", 0.717, 0.6052, 0.6022], ["O", 0.4692, 0.678, 0.9487], ["O", 0.5497, 0.9632, 0.1494], ["Ba", 0.6834, 0.6394, 0.9713], ["O", 0.678, 0.658, 0.7849], ["O", 0.3102, 0.0896, 0.1486], ["Ca", 0.1651, 0.1008, 0.8175], ["O", 0.6524, 0.7065, 0.4279], ["O", 0.8374, 0.4633, 0.5682], ["O", 0.3408, 0.7258, 0.6232], ["O", 0.4369, 0.3868, 0.3236], ["O", 0.617, 0.1294, 0.4847], ["O", 0.4412, 0.2788, 0.0306], ["Ba", 0.4064, 0.0634, 0.5204], ["O", 0.948, 0.5078, 0.2793], ["O", 0.8301, 0.8001, 0.644], ["O", 0.9329, 0.6259, 0.9521], ["Ca", 0.3397, 0.5083, 0.2452], ["O", 0.5699, 0.1834, 0.2293], ["Ba", 0.8378, 0.8115, 0.4446], ["Ba", 0.2268, 0.563, 0.5837], ["Ba", 0.9353, 0.6613, 0.149], ["Ca", 0.4086, 0.1723, 0.8802], ["O", 0.3159, 0.4894, 0.0687], ["Ba", 0.1402, 0.858, 0.4899], ["Ca", 0.1782, 0.3523, 0.7729], ["O", 0.1454, 0.6272, 0.1554], ["Ba", 0.6003, 0.7887, 0.2456], ["O", 0.0013, 0.769, 0.3155], ["Ba", 0.6306, 0.0675, 0.7219], ["O", 0.5425, 0.4754, 0.591], ["O", 0.2413, 0.2388, 0.8859], ["Ba", 0.4832, 0.8863, 0.9536], ["Ca", 0.6135, 0.0287, 0.312], ["O", 0.2106, 0.3144, 0.2231], ["Ba", 0.2695, 0.8696, 0.7495], ["O", 0.0468, 0.4729, 0.7615], ["Ca", 0.942, 0.9354, 0.6693], ["O", 0.7691, 0.9326, 0.2918], ["O", 0.3432, 0.468, 0.8129], ["Ca", 0.5516, 0.2593, 0.3856], ["O", 0.799, 0.2883, 0.7628], ["Ca", 0.25, 0.3249, 0.0367], ["O", 0.069, 0.6723, 0.5366], ["O", 0.0613, 0.8346, 0.7604], ["O", 0.5826, 0.0961, 0.9286], ["Ba", 0.9994, 0.2023, 0.0708], ["Ca", 0.898, 0.1547, 0.8326], ["Ba", 0.6903, 0.3297, 0.1495], ["O", 0.2108, 0.5114, 0.3817], ["Ca", 0.4591, 0.4449, 0.963], ["O", 0.6521, 0.4313, 0.9764], ["O", 0.0448, 0.8785, 0.101], ["Ca", 0.948, 0.3563, 0.6551]]}, "run_times": ["r²SCAN and HSE06 on the channel's crystal in our DFT code (4 atoms): 11 s on 16 vCPUs (Intel Xeon).", "melt and quench of the insulator on the channel with PET-MAD, 10 runs (281 atoms): 590 to 2,289 s each on 16 vCPUs (AMD EPYC, Intel Xeon).", "r²SCAN relaxation of the stack in our DFT code, 10 runs (371 atoms): 544 to 1,800 s each on 16 vCPUs (AMD EPYC, Intel Xeon).", "melt, quench and vibrations of the glass with PET-MAD, on its energy's gradient, 6 runs (100 atoms): 3,034 to 3,297 s each on 4 vCPUs (AMD EPYC).", "r²SCAN relaxation of the glass in our DFT code, 6 runs (100 atoms): 319 to 1,118 s each on 16 vCPUs (AMD EPYC, Intel Xeon).", "levels of the glass in our DFT code, once with HSE06 and twice with dielectric-dependent PBE0, 6 runs (100 atoms): 306 to 804 s each on 16 vCPUs (AMD EPYC, Intel Xeon)."]}